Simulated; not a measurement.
{"formula": "Sc2In", "space_group": "P-62m", "property": "relaxed structure and formation energy", "method": {"name": "r²SCAN", "program": "dft", "known_error": "On alloys and other crystals with few anions or none in our tests, it missed measured formation enthalpies by 0.05 eV per atom and volumes by 1.5% on average. Its competing phases and elements may have used any of our builds. Put on one zero, their energies agreed within 0.13 meV per atom in nine of ten, but about one magnetic run in fifty ended in another state."}, "notes": ["A learned potential took the relaxation's first steps, and DFT finished it. No distortion of lower symmetry was looked for, except any that an order of spins or orbitals brings, so the crystal may be unstable against one.", "The hull is built from a list of measured and predicted phases of these elements, in the same method. Most of those were relaxed by a learned potential and then loosely by DFT, which in a few left the potential's cell as it was.", "In our tests the cohesive energies of 22 transition metals missed by 0.4 eV per atom on average, and a compound carries its elements' errors in proportion.", "The states at the Fermi level are averaged over about 0.1 eV.", "A label such as Sc1 counts that element's sites, in the structure's order.", "The formation energy is relative to hcp Sc (ferromagnetic in r²SCAN, unlike the real metal; the moments lower that metal by about 40 meV per Sc atom) and tetragonal In.", "r²SCAN can give a metal moments that are too large, or that the real one lacks, and can choose the wrong order."], "values": {"formation_energy_eV_per_atom": -0.419, "energy_above_hull_meV_per_atom": 58, "cohesive_energy_eV_per_atom": 3.9, "band_gap_eV": 0.0, "states_at_fermi_level_per_eV_per_atom": 0.67, "unenhanced_sommerfeld_coefficient_mJ_per_K2_per_mol_of_atoms": 1.58, "density_g_per_cm3": 4.79, "volume_Å3_per_atom": 23.63, "magnetic_order": "ferromagnetic", "kind_of_order_is_decided_in_this_method": true, "net_moment_μB_per_formula_unit": 1.21, "dimensions_of_bonding": 3, "is_polar": false, "nearest_neighbours_Å": {"Sc–In": 2.96}, "neighbours": {"Sc1": "5 In (4 at 3.14 and 1 at 3.19 Å) and 8 Sc (2 at 3.29, 4 at 3.37 and 2 at 3.53 Å)", "Sc2": "4 In (2 at 2.96 and 2 at 3.00 Å) and 8 Sc (2 at 3.29, 4 at 3.37 and 2 at 3.53 Å) [anticuboctahedron]", "In1": "9 Sc (6 at 2.96 and 3 at 3.19 Å)", "In2": "9 Sc (3 at 3.00 and 6 at 3.14 Å) and 2 In at 3.53 Å"}, "lowest_mixture_of_other_formulas": [{"formula": "Sc7In3", "space_group": "Immm", "share_of_atoms": 0.833, "formation_energy_eV_per_atom": -0.424, "structure_is_from": "Alexandria"}, {"formula": "ScIn", "space_group": "P4/mmm", "share_of_atoms": 0.167, "formation_energy_eV_per_atom": -0.556, "structure_is_from": "the Materials Project"}], "energy_above_that_mixture_meV_per_atom": 27}, "structure": {"cell": {"a": 8.343, "c": 3.529}, "sites": [["Sc", "3f", 0.3821, 0, 0], ["Sc", "3g", 0.7153, 0, 0.5], ["In", "1a", 0, 0, 0], ["In", "2d", "1/3", "2/3", 0.5]], "relaxed_in": "r²SCAN", "before_relaxation": {"source": "a calculated one from the Alexandria database", "space_group": "P-62m", "cell": {"a": 8.371, "c": 3.513}, "sites": [["Sc", "3f", 0.3778, 0, 0], ["Sc", "3g", 0.7107, 0, 0.5], ["In", "1a", 0, 0, 0], ["In", "2d", "1/3", "2/3", 0.5]]}}, "notes_on_the_results": {"notes": ["The crystal lies 58 meV per atom above another structure of this formula, one from the Materials Project in space group P6_3/mmc. That structure has a formation energy of −0.477 eV per atom and 23.0 Å³ per atom, and is listed with 6 atoms in its primitive cell. On its own mesh of k-points, that structure's gap is zero in r²SCAN. The Materials Project or the COD lists a sample in that space group."]}, "run_times": {"relaxation_and_ground_state": ["The learned potential PET-MAD, first guess at the structure, which DFT may not use (9 atoms): 11 s on 4 vCPUs (AMD EPYC).", "r²SCAN single point, 7 runs (9 atoms): from 22 s (275 k-points, light settings) to 1.7 min (504 k-points, spin-polarised) on 4 vCPUs (Intel Xeon), summing to 6.0 min.", "r²SCAN single point, 5 runs (spin-polarised): from 23 s (9 atoms, 275 k-points, light settings) to 2.2 min (36 atoms, 132 k-points, light settings) on 16 vCPUs (Intel Xeon), summing to 5.0 min.", "r²SCAN relaxation, 2 runs (spin-polarised): 40 s (9 atoms, 275 k-points, 5 steps) and 1.9 min (18 atoms, 96 k-points, 4 steps) on 16 vCPUs (Intel Xeon).", "r²SCAN single point (9 atoms, 275 k-points, spin-polarised, light settings): 4.0 min on 4 vCPUs (Intel Xeon).", "r²SCAN single point (9 atoms, 275 k-points, spin-polarised, light settings): 3.3 min on 16 vCPUs (Intel Xeon).", "r²SCAN single point with band energies (9 atoms, 504 k-points, bands at 118 k-points, spin-polarised): 57 s on 16 vCPUs (Intel Xeon).", "Together these used 3.8 vCPU-hours."]}}